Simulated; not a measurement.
{"stack_from_the_bottom_up": "Cu(111) | HfAl(001)", "subject": "The electrical resistance and the adhesion of a clean, sharp join of two conductors, as at the floor of a via in a chip's wiring.", "series": ["Sharp joins with Cu(111) (what changes is the other conductor, and with it the match of the lattices)", "Sharp joins with HfAl(001) (what changes is the other conductor, and with it the match of the lattices)"], "method": {"structure": "Plane-wave PAW r²SCAN in our DFT code, at 0 K, with a smooth cutoff centred on 450 eV and no spin–orbit coupling. The slab has 155 atoms and 105 Å², with vacuum beyond it and a dipole correction. Its crystals share one plane lattice, at which each bulk was relaxed along the normal. Each lead's outer planes keep that bulk's spacing, and the upper ones move as one block. The rest was relaxed with 8 k-points in the plane and 0.2 eV of Gaussian smearing, without spin.", "search": "The learned potentials PET-MAD-XS and PET-MAD proposed forms, in 360 relaxations and short anneals. Those varied each crystal's translation and twin, and the number of each lead's atoms at its face (by whole formula units), which come from or go to its bulk. 2 of 2 independent searches ended within 0.01 J/m² of PET-MAD's lowest. r²SCAN relaxed 6 forms, and the lowest that kept both leads' crystals whole is given. The faces, their terminations and orientation, and the repeat were chosen, and not searched. The interfaces were kept sharp, so mixing and reaction weren't tried.", "resistance": "Landauer transmission at zero bias between two semi-infinite perfect crystals, from plane-wave PAW DFT in our DFT code, in r²SCAN, PBEsol, LAK (the meta-GGA of Lebeda, Aschebrock and Kümmel) and PBEsol+SOC (with spin–orbit coupling), all on one structure. The junction's potential comes from a slab of 322 atoms, with about 15 Å or more of each crystal, k-points that span 38 Å or more, a Gaussian smearing of 0.1 eV and no search for lower electronic states. Each crystal's potential comes from a bulk run of its own. The plane waves fade out smoothly around 450 eV in r²SCAN, 360 eV in PBEsol, 570 eV in LAK and 360 eV in PBEsol+SOC. The conductance per area, G, is averaged over the electrons' energies at 300 K, with the atoms at rest, and is summed over 44 inequivalent k-points in r²SCAN, on a fixed mesh of 14×6. With G₁ and G₂ the perfect crystals' ballistic conductances, the specific resistance is 1/G − (1/G₁ + 1/G₂)/2, a formula that takes the arriving electrons' directions to be randomised. 1 fΩ m² is 10⁻¹⁵ Ω m².", "adhesion": "The work of adhesion parts two materials. A bare lead is left with a perfect, pure face, for which any atoms come from or go to its bulk. Each half keeps the stack's plane lattice, and was shaken and relaxed by r²SCAN, with no search for reconstructions. The energies are single points with 18 k-points and 0.15 eV of smearing, extrapolated to none, each with a search for lower electronic states, which tries other magnetic orders in r²SCAN only. PBEsol and RPBE use r²SCAN's structures, scaled evenly to their own mean volume of the two leads."}, "checks_and_errors": {"resistance": "This method missed its lab check. On sharp joins of 27 pairs of elemental metals, the main method differed from the resistances measured in cold, mostly sputtered multilayers by a factor of 1.8 on average, with 16 too high, and several off by over threefold. A magnet counted by a quarter of the sum of its two spins' resistances. Without the 4 pairs that mix most in those samples the mean factor was 1.6. Where two pairs' measurements differ by over 75%, it ordered them rightly 83% of the time. Through a layer of h-BN it was many orders of magnitude under the one measurement, whose transferred sheet may not have been in clean contact. We found no usable measurement for a conducting liner, a residue or a compound's join. As a second code, SIESTA with TBtrans repeated 88 of our smaller junctions in PBEsol, on the same structures and by the same formula. Of those, 53 had a liner or residue, and 81 were drawn at random. It gave no result on 2 more. It hadn't finished 2 more. Our DFT code's whole resistance differed from SIESTA's by a median 1.9%, and by at most 17%.", "adhesion": "Works of adhesion missed our lab check, on 12 similar pairs, nearly all with Cu. Clean cells at 0 K differed from the measurements, most of which were made hot, by 99% of their size on average (10 too high).", "our_tests_of_these_stacks": "In 12 stacks, longer leads with refined k-points moved the resistance by under 4%, but by 9% through graphene. In eight, denser k-points moved the work by under 1%. Relaxing 4 Å more of each lead moved the work by up to 3%, and the resistance by up to 4% in six joins and by 5, 9 and 21% through three crystalline films. In 12 joins drawn at random, a search of twice the effort from another seed found a form over 0.01 J/m² lower once, by 0.02 J/m². Another orientation can change both values far more. ", "limits": "A real join is often rough, mixed or contaminated. A small repeat has no widely spaced misfit dislocations, and fixes the crystals' orientation and strain."}, "layers_in_r²SCAN": {"lower Cu": {"crystal": "fcc", "surface_cells": 19, "principal_strains_in_the_plane_percent": [1.7, -1.5], "strain_along_the_normal_percent": -0.1}, "upper HfAl": {"crystal": "CrB type", "axes_of_its_indices_A": [3.3, 10.8, 4.3], "surface_cells": 6, "principal_strains_in_the_plane_percent": [1.5, -1.6], "strain_along_the_normal_percent": -0.3, "least_angle_between_its_closest_rows_and_those_of_the_crystal_below_deg": 10}, "atoms_added_to_the_lower_and_the_upper_lead's_perfect_face": [0, 0]}, "resistance": {"by_method": {"r²SCAN": {"specific_resistance_fOhm_m2": 2.33, "conductance_per_fOhm_m2": 0.2526, "perfect_crystal's_ballistic_conductance_per_fOhm_m2": {"lower Cu": 1.11, "upper HfAl": 0.423}, "percent_of_channels_reflected": {"lower Cu": 77.3, "upper HfAl": 40.2}, "percent_that_must_reflect_for_want_of_a_channel_at_the_same_wavevector_of_this_cell": {"lower Cu": 62.0, "upper HfAl": 1.0}, "change_in_the_resistance_on_every_other_k_point_percent": 4.5}, "PBEsol": {"specific_resistance_fOhm_m2": 2.3, "conductance_per_fOhm_m2": 0.2548, "perfect_crystal's_ballistic_conductance_per_fOhm_m2": {"lower Cu": 1.11, "upper HfAl": 0.426}, "percent_of_channels_reflected": {"lower Cu": 77.1, "upper HfAl": 40.1}, "percent_that_must_reflect_for_want_of_a_channel_at_the_same_wavevector_of_this_cell": {"lower Cu": 62.0, "upper HfAl": 0.0}, "change_in_the_resistance_on_every_other_k_point_percent": 5.9}, "LAK": {"specific_resistance_fOhm_m2": 2.33, "conductance_per_fOhm_m2": 0.2539, "perfect_crystal's_ballistic_conductance_per_fOhm_m2": {"lower Cu": 1.11, "upper HfAl": 0.432}, "percent_of_channels_reflected": {"lower Cu": 77.2, "upper HfAl": 41.2}, "percent_that_must_reflect_for_want_of_a_channel_at_the_same_wavevector_of_this_cell": {"lower Cu": 61.0, "upper HfAl": 0.0}, "change_in_the_resistance_on_every_other_k_point_percent": 2.8}, "PBEsol+SOC": {"specific_resistance_fOhm_m2": 2.41, "conductance_per_fOhm_m2": 0.2448, "perfect_crystal's_ballistic_conductance_per_fOhm_m2": {"lower Cu": 1.11, "upper HfAl": 0.409}, "percent_of_channels_reflected": {"lower Cu": 78.0, "upper HfAl": 40.2}, "percent_that_must_reflect_for_want_of_a_channel_at_the_same_wavevector_of_this_cell": {"lower Cu": 63.0, "upper HfAl": 0.0}, "change_in_the_resistance_on_every_other_k_point_percent": 3.2}}, "range_across_methods_as_percent_of_their_mean": 4.8, "what_it_adds_to_a_via_of_10_by_10_nm_in_r²SCAN_ohm": 23.3, "specific_resistance_if_the_join_scattered_every_electron_at_random_from_r²SCAN's_leads_fOhm_m2": 1.63}, "adhesion": {"lower Cu | upper HfAl": {"work_of_adhesion_J_m2": {"r²SCAN": 2.93, "PBEsol": 3.08, "RPBE": 2.32}, "work_functions_of_the_parted_faces_in_r²SCAN_eV": {"lower half": 4.84, "upper half": 3.94}}}, "bonds_and_charges_in_r²SCAN": {"lower Cu | upper HfAl": {"spacing_of_the_two_first_layers_A": 2.2, "their_ranges_of_heights_A": [0.81, 0.26], "pairs_of_the_two_materials": {"Cu-Al": {"shortest_A": 2.37, "within_3.04_A": {"per_nm2": 18.0, "mean_A": 2.61}}, "Cu-Hf": {"shortest_A": 2.56, "within_3.32_A": {"per_nm2": 21.8, "mean_A": 2.9}}}, "atoms_at_the_interface": {"lower Cu": {"Cu": {"atoms": 19}}, "upper HfAl": {"Hf": {"atoms": 6}, "Al": {"atoms": 6}}}}, "the leads' deeper relaxed planes": {"lower Cu": {"Cu": {"atoms": 38}}, "upper HfAl": {"Hf": {"atoms": 12}, "Al": {"atoms": 12}}}}, "structure": {"about": "The relaxed slab. Its first 38 atoms and its next 24 are perfect crystal, which the lower and the upper lead continue.", "cell_A": [[6.5946, 0.0, 0.0], [1.5292, 15.9773, 0.0], [0.0, 0.0, 33.0]], "atoms_A": [["Cu", 2.97, 4.592, 8.563], ["Cu", 2.518, 7.114, 8.563], ["Cu", 2.065, 9.637, 8.563], ["Cu", 1.612, 12.16, 8.563], ["Cu", 7.754, 14.683, 8.563], ["Cu", 5.772, 1.228, 8.563], ["Cu", 5.319, 3.751, 8.563], ["Cu", 4.867, 6.273, 8.563], ["Cu", 4.414, 8.796, 8.563], ["Cu", 3.961, 11.319, 8.563], ["Cu", 3.508, 13.842, 8.563], ["Cu", 1.527, 0.387, 8.563], ["Cu", 1.074, 2.91, 8.563], ["Cu", 0.621, 5.433, 8.563], ["Cu", 6.763, 7.955, 8.563], ["Cu", 6.31, 10.478, 8.563], ["Cu", 5.858, 13.001, 8.563], ["Cu", 5.405, 15.523, 8.563], ["Cu", 3.423, 2.069, 8.563], ["Cu", 2.064, 5.74, 6.5], ["Cu", 1.611, 8.262, 6.5], ["Cu", 1.159, 10.785, 6.5], ["Cu", 7.301, 13.308, 6.5], ["Cu", 6.848, 15.83, 6.5], ["Cu", 4.866, 2.376, 6.5], ["Cu", 4.413, 4.899, 6.5], ["Cu", 3.961, 7.421, 6.5], ["Cu", 3.508, 9.944, 6.5], ["Cu", 3.055, 12.467, 6.5], ["Cu", 2.602, 14.99, 6.5], ["Cu", 0.621, 1.535, 6.5], ["Cu", 6.762, 4.058, 6.5], ["Cu", 6.31, 6.58, 6.5], ["Cu", 5.857, 9.103, 6.5], ["Cu", 5.404, 11.626, 6.5], ["Cu", 4.952, 14.149, 6.5], ["Cu", 2.97, 0.694, 6.5], ["Cu", 2.517, 3.217, 6.5], ["Hf", 5.625, 2.026, 23.387], ["Hf", 3.937, 7.352, 23.387], ["Hf", 2.248, 12.677, 23.387], ["Hf", 2.328, 2.026, 23.387], ["Hf", 7.234, 7.352, 23.387], ["Hf", 5.546, 12.677, 23.387], ["Al", 7.184, 15.149, 23.387], ["Al", 3.966, 4.498, 23.387], ["Al", 2.278, 9.823, 23.387], ["Al", 3.887, 15.149, 23.387], ["Al", 0.669, 4.498, 23.387], ["Al", 5.575, 9.823, 23.387], ["Hf", 4.003, 0.131, 25.516], ["Hf", 2.315, 5.457, 25.516], ["Hf", 7.221, 10.783, 25.516], ["Hf", 0.706, 0.131, 25.516], ["Hf", 5.612, 5.457, 25.516], ["Hf", 3.923, 10.783, 25.516], ["Al", 3.973, 2.985, 25.516], ["Al", 2.285, 8.311, 25.516], ["Al", 7.191, 13.637, 25.516], ["Al", 0.676, 2.985, 25.516], ["Al", 5.582, 8.311, 25.516], ["Al", 3.894, 13.637, 25.516], ["Cu", 5.768, 1.222, 14.9], ["Cu", 5.368, 3.669, 14.826], ["Cu", 4.864, 6.261, 14.663], ["Cu", 4.225, 8.71, 14.819], ["Cu", 3.769, 11.35, 14.555], ["Cu", 3.273, 13.769, 14.658], ["Cu", 1.468, 0.284, 14.589], ["Cu", 1.168, 2.764, 14.67], ["Cu", 0.65, 5.227, 14.812], ["Cu", 6.832, 7.777, 15.054], ["Cu", 6.05, 10.317, 14.794], ["Cu", 5.637, 12.81, 15.37], ["Cu", 5.214, 15.288, 14.631], ["Cu", 3.411, 1.826, 14.752], ["Cu", 3.085, 4.422, 14.761], ["Cu", 2.5, 6.92, 14.729], ["Cu", 1.946, 9.671, 14.829], ["Cu", 1.394, 12.128, 14.804], ["Cu", 7.572, 14.739, 14.808], ["Cu", 4.81, 2.32, 12.714], ["Cu", 4.404, 4.817, 12.666], ["Cu", 3.898, 7.346, 12.648], ["Cu", 3.429, 9.837, 12.666], ["Cu", 2.88, 12.398, 12.591], ["Cu", 2.455, 14.896, 12.617], ["Cu", 0.524, 1.461, 12.645], ["Cu", 6.722, 3.963, 12.676], ["Cu", 6.313, 6.499, 12.725], ["Cu", 5.789, 8.966, 12.747], ["Cu", 5.323, 11.556, 12.699], ["Cu", 4.814, 14.009, 12.629], ["Cu", 2.885, 0.61, 12.607], ["Cu", 2.489, 3.127, 12.644], ["Cu", 2.042, 5.613, 12.688], ["Cu", 1.549, 8.189, 12.758], ["Cu", 1.046, 10.694, 12.731], ["Cu", 7.147, 13.27, 12.761], ["Cu", 6.733, 15.783, 12.699], ["Cu", 3.891, 3.45, 10.607], ["Cu", 3.444, 5.96, 10.618], ["Cu", 2.969, 8.48, 10.611], ["Cu", 2.507, 10.983, 10.615], ["Cu", 2.036, 13.531, 10.584], ["Cu", 0.066, 0.087, 10.606], ["Cu", 6.228, 2.613, 10.609], ["Cu", 5.8, 5.14, 10.622], ["Cu", 5.342, 7.644, 10.625], ["Cu", 4.884, 10.158, 10.64], ["Cu", 4.404, 12.67, 10.597], ["Cu", 3.948, 15.208, 10.598], ["Cu", 1.979, 1.766, 10.596], ["Cu", 1.536, 4.287, 10.608], ["Cu", 1.099, 6.81, 10.644], ["Cu", 7.22, 9.32, 10.647], ["Cu", 6.767, 11.858, 10.65], ["Cu", 6.303, 14.379, 10.628], ["Cu", 4.336, 0.939, 10.614], ["Hf", 4.112, 0.149, 17.054], ["Hf", 2.246, 5.49, 17.087], ["Hf", 7.241, 10.78, 17.104], ["Hf", 0.728, 0.193, 17.08], ["Hf", 5.548, 5.559, 17.082], ["Hf", 3.914, 10.849, 17.066], ["Al", 3.977, 3.041, 16.849], ["Al", 2.397, 8.332, 16.839], ["Al", 7.462, 13.614, 16.917], ["Al", 0.368, 3.068, 16.884], ["Al", 5.442, 8.412, 16.944], ["Al", 3.887, 13.713, 16.963], ["Hf", 5.591, 2.018, 19.142], ["Hf", 3.908, 7.358, 19.159], ["Hf", 2.291, 12.675, 19.182], ["Hf", 2.303, 2.081, 19.056], ["Hf", 7.227, 7.399, 19.076], ["Hf", 5.588, 12.707, 19.073], ["Al", 7.222, 15.14, 19.136], ["Al", 3.933, 4.502, 19.125], ["Al", 2.302, 9.82, 19.135], ["Al", 3.944, 15.19, 19.129], ["Al", 0.608, 4.524, 19.131], ["Al", 5.557, 9.851, 19.146], ["Hf", 4.02, 0.168, 21.276], ["Hf", 2.296, 5.484, 21.26], ["Hf", 7.224, 10.812, 21.265], ["Hf", 0.723, 0.152, 21.258], ["Hf", 5.59, 5.483, 21.27], ["Hf", 3.924, 10.81, 21.278], ["Al", 3.939, 3.0, 21.251], ["Al", 2.261, 8.324, 21.261], ["Al", 7.185, 13.65, 21.261], ["Al", 0.675, 2.998, 21.247], ["Al", 5.596, 8.325, 21.256], ["Al", 3.945, 13.659, 21.255]]}, "run_times": ["r²SCAN relaxation of a bulk crystal, in our DFT code (1 atoms): 5 s on 8 vCPUs (AMD EPYC).", "r²SCAN relaxation of a bulk crystal, in our DFT code (4 atoms): 27 s on 16 vCPUs (AMD EPYC).", "r²SCAN relaxation of the bulk crystals on their common plane lattice, in our DFT code (1 atoms): 46 s on 16 vCPUs (AMD EPYC).", "search for the stack's forms with the learned potentials PET-MAD-XS and PET-MAD, 2 runs (155 atoms): 738 to 1,487 s each on 16 vCPUs (AMD EPYC, Intel Xeon).", "r²SCAN relaxation of the stack, in our DFT code, 6 runs (151 to 155 atoms): 195 to 522 s each on 32 vCPUs (AMD EPYC, Intel Xeon).", "r²SCAN single point of a strained bulk crystal, in our DFT code (1 atoms): 202 s on 16 vCPUs (Intel Xeon).", "r²SCAN single point, in our DFT code (155 atoms): 166 s on one H100.", "r²SCAN relaxation of one of the parted halves, in our DFT code, 2 runs (60 to 95 atoms): 79 to 108 s each on 16 vCPUs (AMD EPYC).", "r²SCAN single point, in our DFT code, 2 runs (60 to 95 atoms): 1,545 to 4,223 s each on 16 vCPUs (Intel Xeon).", "PBEsol relaxation of a bulk crystal, in our DFT code (1 atoms): 5 s on 8 vCPUs (AMD EPYC).", "PBEsol relaxation of a bulk crystal, in our DFT code (4 atoms): 23 s on 16 vCPUs (AMD EPYC).", "PBEsol single point, in our DFT code, 2 runs (60 to 95 atoms): 767 to 871 s each on 16 vCPUs (Intel Xeon).", "RPBE relaxation of a bulk crystal, in our DFT code (1 atoms): 5 s on 8 vCPUs (AMD EPYC).", "RPBE relaxation of a bulk crystal, in our DFT code (4 atoms): 27 s on 16 vCPUs (AMD EPYC).", "RPBE single point, in our DFT code, 2 runs (60 to 95 atoms): 527 to 932 s each on 16 vCPUs (AMD EPYC, Intel Xeon).", "PBEsol single point, in our DFT code (155 atoms): 44 s on one H100.", "RPBE single point, in our DFT code (155 atoms): 48 s on one H100.", "r²SCAN transmission in our DFT code (322 atoms): 178 s on one H100.", "PBEsol transmission in our DFT code (322 atoms): 161 s on one H100.", "LAK transmission in our DFT code (322 atoms): 277 s on one H100.", "transmission in our DFT code, with no result as it ran out of memory: 169 s on one H100.", "PBEsol+SOC transmission in our DFT code, in which at least one calculation stopped for want of memory: 5 s on 32 vCPUs (AMD EPYC).", "PBEsol+SOC transmission in our DFT code (322 atoms): 1,170 s on one H100."]}